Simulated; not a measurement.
{"formula": "Ti5Co4Ag", "space_group": "P4/mmm", "property": "magnetic ground state among collinear orders", "method": {"name": "r²SCAN", "program": "dft", "known_error": "On metals of V to Ni other than oxides and halides in our tests, it told rightly whether a magnet has a net moment or is an antiferromagnet in 82 of 96, made strong magnets' net moments 14% too large on average, and gave moments to 13 of 22 that have no magnetic order. Its competing phases and elements may have used any of our builds. Put on one zero, their energies agreed within 0.13 meV per atom in nine of ten, but about one magnetic run in fifty ended in another state."}, "notes": ["The moments are spins alone, and a site's is that within a sphere whose radius is about 0.4 of its atom's shortest bond.", "A label such as Ti1 counts that element's sites, in the structure's order.", "The polarisation is averaged over about 0.1 eV.", "Moments that are too large can reverse the polarisation's sign, as they do in iron.", "r²SCAN puts the magnetic metals Cr, Fe and Co too low in energy beside many of their compounds, so one that has been made can seem unstable, most of all where that element is among its competing phases.", "In our tests r²SCAN made most magnetic metals' net moments too large, a few by over half. A weak moment can be several times too large, and even a large one may not be real."], "caution": "Some of these results are doubtful; see the notes after them.", "structure": {"cell": {"a": 2.964, "c": 16.07}, "sites": [["Ti", "1a", 0, 0, 0], ["Ti", "2g", 0, 0, 0.1874], ["Ti", "2g", 0, 0, 0.3748], ["Co", "2h", 0.5, 0.5, 0.0933], ["Co", "2h", 0.5, 0.5, 0.2784], ["Ag", "1d", 0.5, 0.5, 0.5]], "relaxed_in": "r²SCAN", "starting_structure": "a calculated one from the Alexandria database"}, "values": {"magnetic_order": "ferromagnetic", "kind_of_order_is_decided_in_this_method": true, "net_moment_μB_per_formula_unit": 4.72, "magnetisation_T": 0.39, "site_moments_μB": {"Ti1": -0.27, "Ti2": -0.29, "Ti3": 0.33, "Co1": 1.37, "Co2": 1.38, "Ag": 0.04}, "spin_polarisation_at_fermi_level_percent": 62, "list_of_orders": [{"order": "parallel spins", "energy_meV_per_magnetic_atom": 0}, {"order": "spins opposed in none of the Co1–Co1 pairs at 2.96 Å, none of the Co1–Co2 pairs at 2.97 Å, none of the Co1–Co1 pairs at 3.00 Å and all of the Co2–Co2 pairs at 7.12 Å", "energy_meV_per_magnetic_atom": 9.0}, {"order": "parallel spins with other moments on Ti", "energy_meV_per_magnetic_atom": 19.1}, {"order": "spins opposed in all of the Co1–Co1 pairs at 2.96 Å, none of the Co1–Co2 pairs at 2.97 Å, none of the Co1–Co1 pairs at 3.00 Å and none of the Co2–Co2 pairs at 7.12 Å", "energy_meV_per_magnetic_atom": 116}]}, "ground_state": {"method": "r²SCAN", "program": "dft", "energy_above_hull_meV_per_atom": 45}, "notes_on_the_results": {"notes": ["By their coarse meshes of k-points, the list's energies can be several meV off.", "The opposed moments on Ti are too small to count in the order's name, and over 0.5 μB they would make it ferrimagnetic.", "This is the lowest state found from 27 collinear starts. The list's distances and energies, per Co, are from rougher runs with fewer k-points, on the structure relaxed from parallel spins. With the two compared states relaxed and with the full k-points, the best other state lies 7.3 meV per Co higher. The list leaves out further states, from +24 up."]}}